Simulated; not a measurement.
{"material": "amorphous Si₈₃Sr₁₇ oxynitride with 76% N", "family": "silicate glasses and oxynitrides", "design": {"base": "Si", "second": "Sr", "second_percent": 17, "third": null, "third_percent": 0, "fourth": null, "fourth_percent": 0, "nitrogen": 76}, "nominal_atomic_percent": {"N": 43.33, "O": 13.68, "Si": 35.68, "Sr": 7.31}, "method": "One cell of this glass, which learned potentials quenched from the melt and DFT then relaxed. One cell's values scatter about the glass's. Springs kept the hot anions from pairing. So fast a quench leaves more disorder than a real glass has, and the composition may really crystallise or unmix. VASP then calculated the cells in r²SCAN+rVV10 at one k-point, without spin. A cell counts as relaxed if no force is over 0.15 eV/Å. A learned potential proposes how the ions follow a strain or a field, and directions in which it slides are pinned. That can leave one cell's modulus a fifth too high. The moduli are Voigt's averages, an upper bound. Neighbours are counted within 1.32 times the cation's usual distance to its three nearest anions, and their means are over the cations. The mean bond length averages each kind of bond's median. The formation energy is from the elements' crystals and molecules, whose runs had their own cutoff and k-meshes, with no correction. The electrons' responses are plain r²SCAN's. The spectrum is of independent electrons on a finer mesh, with the empty bands raised by HSE06's shift. Tauc's line is fitted where α is 30,000 to 200,000 per cm, and no gap is given where it ends well below the cells' lowest transitions. The index is at 633 nm, from ε∞ in a finite field, with that spectrum's dispersion.", "check_against_measurements": {"summary": "Against measurements on dense films and bulk glasses of oxides and oxynitrides, this method's mean error, and its root-mean-square error in a change, were: density 1% low and 5% (45 cases); Young's modulus 18% low and 21% (29 cases); index 1% high and 3% (34 cases); dielectric constant κ 3% low and 37% (76 cases); Tauc gap 13% low and 23% (31 cases, and 1 with no value). Over amorphous materials of all sorts, they were 1% high and 2% for 50 bond lengths, and 1% high and 13% for 53 coordination numbers. No formation energy or thermal conductivity was compared.", "properties": {"density": {"bar": "met", "least_change_taken_as_resolved": "12%"}, "Young's modulus": {"bar": "missed, with an error in a change of 21% (23% among films), against a bar of 11% and 64% for predicting no change", "least_change_taken_as_resolved": "26%"}, "refractive index": {"bar": "missed, with an error in a change of 4.1% among films, against a bar of 3.5% and 19% for predicting no change", "least_change_taken_as_resolved": "7%"}, "dielectric constant κ": {"bar": "missed, with an error in a change of 37% (45% among films), against a bar of 15% and 90% for predicting no change", "least_change_taken_as_resolved": "45%"}, "Tauc gap": {"bar": "missed, with an error in a change of 23%, against a bar of 9% and 39% for predicting no change", "least_change_taken_as_resolved": "26%"}, "mean bond length": {"bar": "missed, with an error in a change of 2.7% among films, against a bar of 2% and 22% for predicting no change", "least_change_taken_as_resolved": "4%"}, "mean coordination number": {"bar": "missed, with an error in a change of 13% (15% among films), against a bar of 10% and 69% for predicting no change", "least_change_taken_as_resolved": "17%"}}}, "atoms_in_the_cell": {"N": 44, "O": 13, "Si": 36, "Sr": 7}, "density_g_per_cm3": 3.145, "youngs_modulus_gpa": 148.514, "mean_coordination": 4.465, "mean_bond_length_angstrom": 1.971, "formation_energy_ev_per_atom": -1.509, "bulk_modulus_gpa": 94.673, "shear_modulus_gpa": 59.955, "failures": [], "structure_from_the_learned_potential": {"cubic_cell_side_angstrom": 10.936, "positions_angstrom": {"N": [[2.929, 2.538, 6.508], [5.283, 3.812, 5.263], [3.483, 5.864, 0.327], [7.593, 4.255, 4.2], [6.877, 5.276, 7.111], [4.988, 5.038, 2.783], [1.139, 2.399, 4.207], [9.281, 2.323, 5.262], [9.112, 9.182, 1.488], [5.15, 1.238, 5.915], [0.892, 4.723, 10.34], [9.261, 7.882, 4.011], [10.155, 3.666, 8.025], [0.522, 6.28, 4.37], [7.539, 5.463, 1.613], [6.818, 1.572, 3.334], [5.81, 10.195, 0.988], [0.529, 10.182, 0.974], [9.846, 10.254, 7.967], [2.056, 3.669, 1.736], [10.769, 6.248, 8.19], [0.381, 7.453, 1.744], [4.885, 8.438, 10.253], [0.366, 1.298, 6.664], [4.757, 0.098, 8.752], [2.903, 6.89, 2.912], [6.533, 6.397, 4.539], [1.846, 10.468, 8.348], [5.999, 5.788, 9.84], [2.461, 10.933, 5.277], [1.094, 9.088, 3.527], [7.192, 10.432, 7.228], [8.161, 10.419, 9.851], [4.792, 9.598, 6.273], [3.29, 0.062, 10.695], [10.253, 0.318, 3.534], [7.073, 9.5, 3.395], [8.649, 1.771, 7.974], [3.829, 2.581, 3.582], [1.979, 0.719, 2.281], [4.756, 0.02, 3.643], [10.375, 8.277, 10.097], [4.728, 3.589, 8.014], [2.596, 7.861, 5.451]], "O": [[2.858, 9.099, 1.422], [7.266, 7.731, 0.229], [5.217, 7.462, 1.776], [9.347, 2.748, 10.601], [7.339, 3.66, 9.233], [3.007, 5.091, 4.789], [1.917, 4.498, 7.954], [9.407, 2.689, 2.852], [2.642, 2.134, 9.153], [0.499, 9.473, 6.207], [8.827, 5.876, 10.24], [3.873, 6.692, 8.501], [8.583, 7.88, 8.486]], "Si": [[10.537, 8.71, 0.793], [0.463, 4.752, 8.695], [4.155, 10.773, 5.275], [8.405, 8.703, 2.846], [10.797, 7.518, 3.481], [8.291, 0.173, 8.301], [2.967, 3.286, 8.06], [0.474, 10.674, 7.449], [4.124, 6.202, 1.91], [5.923, 8.483, 0.687], [2.192, 6.479, 4.504], [1.924, 8.091, 2.254], [6.151, 10.695, 2.689], [8.853, 3.04, 9.116], [2.99, 0.506, 9.058], [4.16, 4.219, 4.029], [4.624, 2.808, 6.46], [9.24, 9.275, 9.253], [2.236, 10.582, 0.958], [6.762, 5.401, 3.093], [5.587, 10.773, 7.214], [2.265, 2.361, 2.8], [0.592, 10.646, 2.695], [6.556, 4.995, 5.493], [1.76, 9.301, 5.161], [7.341, 6.085, 0.073], [5.23, 1.668, 4.058], [4.461, 6.666, 9.963], [4.776, 10.219, 10.344], [1.762, 1.607, 5.657], [10.435, 1.917, 3.998], [9.695, 6.897, 9.267], [6.186, 4.561, 8.506], [8.097, 2.685, 3.94], [9.895, 2.302, 6.923], [2.183, 4.623, 0.406]], "Sr": [[1.895, 7.824, 7.984], [8.949, 10.113, 5.426], [10.04, 4.545, 1.238], [8.872, 0.731, 0.935], [4.973, 8.129, 4.24], [9.484, 5.802, 5.935], [6.181, 7.771, 7.723]]}}, "structure_relaxed_by_dft": {"cubic_cell_side_angstrom": 10.894, "positions_angstrom": {"N": [[2.909, 2.529, 6.486], [5.297, 3.743, 5.217], [3.48, 5.869, 0.314], [7.588, 4.249, 4.18], [6.87, 5.212, 7.097], [5.0, 5.018, 2.76], [1.111, 2.407, 4.2], [9.22, 2.287, 5.24], [9.08, 9.138, 1.487], [5.125, 1.225, 5.901], [0.878, 4.756, 10.301], [9.235, 7.836, 4.013], [10.112, 3.642, 8.019], [0.543, 6.236, 4.344], [7.549, 5.448, 1.608], [6.782, 1.562, 3.314], [5.825, 10.18, 0.985], [0.533, 10.126, 0.962], [9.79, 10.222, 7.954], [2.042, 3.703, 1.751], [10.727, 6.23, 8.111], [0.387, 7.394, 1.725], [4.891, 8.427, 10.212], [0.344, 1.287, 6.645], [4.736, 0.117, 8.714], [2.92, 6.866, 2.903], [6.528, 6.386, 4.55], [1.835, 10.418, 8.338], [5.985, 5.773, 9.803], [2.43, 0.006, 5.253], [1.082, 9.039, 3.512], [7.152, 10.373, 7.189], [8.092, 10.376, 9.819], [4.753, 9.546, 6.249], [3.293, 0.085, 10.666], [10.196, 0.297, 3.519], [7.057, 9.471, 3.399], [8.575, 1.771, 7.942], [3.802, 2.572, 3.559], [1.953, 0.74, 2.27], [4.731, 0.022, 3.635], [10.314, 8.228, 10.047], [4.696, 3.585, 7.988], [2.585, 7.837, 5.436]], "O": [[2.861, 9.068, 1.412], [7.278, 7.705, 0.203], [5.246, 7.443, 1.77], [9.304, 2.719, 10.586], [7.285, 3.621, 9.246], [3.044, 5.08, 4.793], [1.911, 4.508, 7.925], [9.365, 2.666, 2.83], [2.595, 2.135, 9.126], [0.483, 9.432, 6.194], [8.805, 5.821, 10.171], [3.89, 6.67, 8.437], [8.526, 7.838, 8.425]], "Si": [[10.496, 8.656, 0.783], [0.453, 4.745, 8.657], [4.119, 10.724, 5.253], [8.384, 8.667, 2.851], [10.77, 7.478, 3.463], [8.228, 0.174, 8.274], [2.942, 3.281, 8.032], [0.458, 10.632, 7.445], [4.137, 6.19, 1.895], [5.947, 8.468, 0.677], [2.205, 6.449, 4.493], [1.928, 8.046, 2.23], [6.134, 10.675, 2.695], [8.806, 3.022, 9.099], [2.974, 0.516, 9.035], [4.161, 4.197, 3.998], [4.6, 2.795, 6.444], [9.172, 9.229, 9.225], [2.231, 10.556, 0.958], [6.755, 5.391, 3.08], [5.551, 10.725, 7.183], [2.239, 2.376, 2.795], [0.58, 10.596, 2.68], [6.554, 4.96, 5.478], [1.741, 9.268, 5.145], [7.331, 6.057, 0.063], [5.205, 1.685, 4.067], [4.463, 6.67, 9.911], [4.781, 10.203, 10.309], [1.736, 1.603, 5.642], [10.383, 1.891, 3.983], [9.652, 6.857, 9.196], [6.157, 4.531, 8.493], [8.056, 2.668, 3.919], [9.831, 2.294, 6.902], [2.161, 4.662, 0.417]], "Sr": [[1.895, 7.782, 7.956], [8.914, 10.054, 5.43], [10.003, 4.517, 1.245], [8.782, 0.72, 0.949], [4.95, 8.113, 4.205], [9.459, 5.803, 5.874], [6.158, 7.712, 7.608]]}}, "run_times": ["melt and quench on the learned potential PET-MAD-S 1.6 (with VASP's single points, to correct its pressure), 6 runs (98 to 102 atoms): 6,784 to 7,809 s each on 4 vCPUs (AMD EPYC).", "r²SCAN+rVV10 relaxation in VASP, 6 runs (98 to 102 atoms): 179 to 3,213 s each on 16 vCPUs (AMD EPYC, Intel Xeon).", "r²SCAN response to a field in VASP, 4 runs (98 to 102 atoms): 691 to 1,503 s each on 16 vCPUs (AMD EPYC, Intel Xeon).", "r²SCAN+rVV10 force constants in VASP, 4 runs (98 to 102 atoms): 398 to 763 s each on 16 vCPUs (AMD EPYC).", "r²SCAN+rVV10 elastic constants in VASP, 6 runs (98 to 102 atoms): 616 to 1,076 s each on 16 vCPUs (AMD EPYC, Intel Xeon).", "HSE06 levels in VASP, 4 runs (98 to 102 atoms): 92 to 178 s each on 16 vCPUs (AMD EPYC, Intel Xeon).", "r²SCAN optical spectrum in VASP, 4 runs (98 to 102 atoms): 525 to 681 s each on 16 vCPUs (AMD EPYC)."]}